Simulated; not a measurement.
{"material": "amorphous Si₄O₅N₂", "defect": "Co in place of Si", "method": "These results are calculated by density functional theory, in the hybrid HSE06 unless a key names another functional. The film is modelled by 6 periodic cells, with no surface, which were chosen from 32 for a low energy, a wide gap and few dangling bonds. First learned NEP potentials quenched them from the melt at about 4 K/ps and a chosen density, with springs against gas molecules, and the learned PET-MAD-S 1.6 annealed those. r²SCAN then aged each by keeping whichever of over 100 local disturbances lowered it, and r²SCAN+rVV10 relaxed it to zero stress. Plain r²SCAN then relaxed its atoms once more. Each site is a random Si atom of a cell. The film only relaxes about the defect, and isn't melted or annealed with it, so an impurity that was there during growth may be bonded otherwise. Our plane-wave PAW DFT code relaxed each charge at fixed volume and spin, first in r²SCAN (500 eV) from distorted starts and from the neighbouring charges' structures, and then in HSE06 (450 eV) from the best of those, at the k-point (¼, ¼, ¼), with Γ too for the band edges. Spin–orbit coupling and zero-point motion are left out. Charged cells have Kumagai and Oba's correction, and vertical levels that of Gake et al., both in our own code, with the film's dielectric constants from perturbation theory in r²SCAN, at Γ in one to three of its cells.", "known_error": "In our tests, mostly on vacancies, H and main-group guests in oxides and nitrides, a site's thermodynamic level in HSE06 moved by 0.05 eV in VASP at the same structures (root mean square), by 0.2 in a cell four times as large, and by 0.2 with 60% more starts, which moved a mean of six sites by 0.1. Most hardly moved, and a few by 1 eV or more. Those starts moved HSE06's vertical levels by 0.4 eV, and formation energies in both HSE06 and r²SCAN by 0.2, apart from two sites in Si₃N₄. Where we compared them, HSE06's gaps of such cells lay from about 1.5 eV under measured ones (SiO₂ and AlN) to about 1 over (Nb₂O₅), so whether a level near an edge is in a real film's gap isn't settled.", "check_against_measurements": "We found no measured level of an identified defect in an amorphous nitride. In HSE06, eleven vertical levels in amorphous oxides were 0.9 eV from measured absorption, photoemission and detrapping energies (root mean square), which misses our bar of 0.6, though an absorption also has the attraction that these leave out. The error in a change was 1.2 eV, against 2.1 for predicting none. HSE06's thermodynamic levels in two silicate glasses failed against redox potentials in melts: under 80% of pairs were in order, and changes were worse than predicting none. A melt compensates each charge and these cells don't, and the errors follow the defect's charge, by about 1 eV for each unit.", "warnings": ["Some of these results are doubtful; see the notes after them."], "definitions": "A level is the Fermi level at which two relaxed charges are equal in energy, whatever barrier lies between them. A vertical level keeps the atoms of its first charge, and has no attraction between electron and hole. Each method's edges are its own highest filled and lowest empty levels of the same cell with nothing added. They can be tail states, and they and the film's own traps can lie on the miscoordinated atoms that a fast quench leaves. U is the level at which a charge gains an electron less that at which it loses one. It is given only at sites where every carrier is on or beside the defect, and the spin on the Co changes in both steps with no bond between anions made or broken, so its mean needn't be the difference of the mean levels. A carrier counts as spread if under about half of it lies in a sphere of 15 atoms' volume. So small a cell can't hold a shallow, hydrogen-like state. A state with no unpaired electron is spin-restricted. Each method has its own state of each charge, which is the lowest that it found, except that one with a spread carrier has to be 0.7 eV lower to count, and one with a carrier trapped elsewhere 0.5 eV. Charges that weren't tried can be lower, as the film itself can trap further carriers. A bond is any contact within 0.45 Å of the covalent radii's sum that no third atom bridges at over 80°. Formation energies have the Fermi level at the method's own valence edge, and exchange atoms with fcc Co and Si. They leave out what the glass itself gained, where undoing the defect shows a gain. If the Co held all the change, its formal valence would be the charge plus 4. An atom's spin or share is that in its Voronoi cell.", "charges_tried": ["+1", "0", "−1", "−2"], "charges_left_out_as_too_large_for_the_cell": ["−3"], "site": "3 of 6", "place_angstrom": [0.07, 2.6, 7.14], "bonds_of_the_Si_that_was_there_in_r2scan": "O at 1.61, O at 1.64, N at 1.71, N at 1.74 Å", "the_host_cells_atoms_by_number_of_bonds_in_r2scan": {"N": {"2": 1, "3": 19}, "O": {"2": 49, "3": 1}, "Si": {"4": 40}}, "structure_before_relaxing_made_from_the_r2scan_host": {"lattice_angstrom": [[11.6, 0.267, -0.137], [0.267, 11.379, 0.111], [-0.137, 0.111, 11.269]], "positions_angstrom": {"N1": [10.66, 8.31, 9.76], "N2": [6.32, 10.65, 8.86], "N3": [9.03, 11.58, 1.66], "N4": [0.38, 2.73, 5.43], "N5": [5.75, 4.04, 0.46], "N6": [9.39, 2.13, 3.01], "N7": [0.46, 5.58, 5.05], "N8": [8.71, 9.1, 3.46], "N9": [8.63, 5.84, 7.69], "N10": [0.14, 0.65, 1.58], "N11": [6.67, 2.21, 2.33], "N12": [10.75, 4.31, 6.97], "N13": [6.75, 9.85, 6.01], "N14": [4.08, 11.04, 10.7], "N15": [3.14, 1.03, 8.37], "N16": [11.04, 7.17, 7.24], "N17": [11.23, 8.55, 4.75], "N18": [7.51, 11.49, 4.0], "N19": [1.23, 5.93, 2.29], "N20": [3.11, 2.29, 5.88], "O21": [8.53, 3.52, 9.01], "O22": [10.58, 6.41, 0.52], "O23": [11.06, 1.41, 7.45], "O24": [10.73, 4.4, 2.2], "O25": [3.9, 9.74, 8.29], "O26": [10.17, 6.84, 2.97], "O27": [8.75, 8.47, 7.62], "O28": [2.94, 11.08, 1.73], "O29": [3.9, 3.63, 8.17], "O30": [2.16, 3.85, 3.79], "O31": [10.66, 10.77, 3.22], "O32": [3.96, 5.94, 7.03], "O33": [4.07, 2.56, 1.99], "O34": [8.33, 3.08, 0.31], "O35": [1.47, 10.13, 3.6], "O36": [3.3, 7.2, 0.8], "O37": [1.34, 1.04, 10.48], "O38": [1.55, 10.59, 7.69], "O39": [4.62, 1.1, 4.02], "O40": [4.81, 9.13, 1.45], "O41": [5.85, 6.69, 0.59], "O42": [3.05, 4.59, 0.67], "O43": [1.83, 1.27, 3.64], "O44": [1.87, 7.54, 6.35], "O45": [5.56, 0.97, 6.52], "O46": [10.76, 10.06, 7.71], "O47": [6.25, 8.66, 4.02], "O48": [3.63, 11.07, 6.06], "O49": [3.56, 2.44, 10.71], "O50": [9.65, 4.41, 4.5], "O51": [1.16, 6.38, 10.83], "O52": [8.02, 4.45, 2.36], "O53": [11.61, 11.2, 5.51], "O54": [8.81, 10.16, 10.03], "O55": [7.75, 1.23, 9.98], "O56": [11.31, 10.87, 10.62], "O57": [6.25, 4.62, 7.84], "O58": [5.22, 0.18, 1.65], "O59": [1.4, 2.96, 7.97], "O60": [4.95, 8.57, 10.26], "O61": [7.26, 5.57, 10.06], "O62": [10.77, 5.58, 9.39], "O63": [6.6, 7.23, 6.44], "O64": [3.04, 6.22, 4.48], "O65": [4.67, 5.67, 9.63], "O66": [4.3, 8.2, 5.75], "O67": [10.1, 9.19, 1.02], "O68": [8.22, 11.56, 7.68], "O69": [10.29, 2.01, 10.48], "O70": [8.93, 7.15, 5.3], "Si71": [2.94, 1.07, 10.08], "Si72": [4.12, 3.39, 0.61], "Si73": [5.16, 1.51, 2.57], "Si74": [10.22, 0.91, 2.2], "Si75": [3.32, 6.95, 5.93], "Si76": [3.11, 10.95, 7.59], "Si77": [11.1, 5.98, 1.97], "Si78": [7.33, 9.91, 4.32], "Si79": [1.48, 0.11, 2.59], "Si80": [4.7, 5.01, 8.13], "Si81": [7.89, 1.13, 2.8], "Si82": [7.65, 4.85, 8.64], "Si83": [8.73, 2.47, 10.25], "Si84": [4.25, 1.02, 5.56], "Si85": [11.66, 11.25, 7.12], "Si86": [5.82, 5.58, 10.8], "Si87": [10.34, 5.67, 7.84], "Si88": [4.74, 7.85, 0.46], "Si89": [5.88, 8.44, 5.6], "Si90": [10.32, 8.54, 8.07], "Si91": [9.41, 10.02, 2.23], "Si92": [8.19, 7.19, 6.76], "Si93": [10.2, 9.68, 10.7], "Si94": [9.71, 7.88, 4.1], "Si95": [9.41, 3.85, 3.0], "Si96": [1.88, 2.52, 4.67], "Si97": [2.24, 5.98, 0.85], "Si98": [2.92, 2.53, 7.57], "Si99": [11.06, 4.46, 5.28], "Si100": [11.49, 0.99, 10.96], "Si101": [11.18, 6.78, 10.39], "Si102": [7.14, 3.5, 1.34], "Si103": [1.76, 5.41, 3.88], "Si104": [6.72, 11.09, 7.17], "Si105": [0.36, 7.08, 5.94], "Si106": [4.88, 10.02, 9.55], "Si107": [7.88, 11.23, 9.26], "Si108": [11.73, 10.12, 4.33], "Si109": [4.36, 10.63, 1.11], "Co110": [0.07, 2.6, 7.14]}}, "gap_in_hse06_ev": 5.06, "gap_in_r2scan_ev": 4.09, "levels": [{"charges": "+1/0", "above_valence_edge_in_hse06_ev": 0.35, "below_conduction_edge_in_hse06_ev": 4.71, "above_valence_edge_in_r2scan_ev": -0.26, "notes_on_hse06": ["Here a carrier lies mainly on the film's atoms beyond the defect's first neighbours at charge +1, in a trap that the film has anyway or that the defect made."]}, {"charges": "0/−1", "above_valence_edge_in_hse06_ev": 0.7, "below_conduction_edge_in_hse06_ev": 4.36, "above_valence_edge_in_r2scan_ev": 0.43, "notes_on_hse06": ["Here the spin changes on the atoms beside the Co, and hardly on the Co itself."]}, {"charges": "−1/−2", "above_valence_edge_in_hse06_ev": 2.98, "below_conduction_edge_in_hse06_ev": 2.08, "above_valence_edge_in_r2scan_ev": 2.64}], "vertical_levels": [{"from_charge": "0", "to_charge": "−1", "above_valence_edge_in_hse06_ev": 1.62, "below_conduction_edge_in_hse06_ev": 3.44}, {"from_charge": "−1", "to_charge": "−2", "above_valence_edge_in_hse06_ev": 3.98, "below_conduction_edge_in_hse06_ev": 1.09}, {"from_charge": "−2", "to_charge": "−1", "above_valence_edge_in_hse06_ev": 2.04, "below_conduction_edge_in_hse06_ev": 3.02}], "states_in_hse06": [{"charge": "+1", "unpaired_electrons": 2, "carriers": "some trapped elsewhere in the film", "lowest_of_the_charges_tried_at_fermi_levels": "below 0.35 eV", "formation_energy_in_r2scan_ev": 6.29, "correction_included_in_hse06_ev": 0.36, "bonds_of_the_added_Co": "O at 1.78, O at 1.78, N at 1.88, N at 1.95 Å", "atoms_with_most_spin": [{"atom": "Co110", "spin": 2.97}, {"atom": "N18", "spin": -0.81, "from_the_added_atom_angstrom": 6.1, "bonds": "Si at 1.68, Si at 1.69 Å"}, {"atom": "N12", "spin": -0.49, "from_the_added_atom_angstrom": 1.9, "bonds": "Si at 1.69, Si at 1.73, Co at 1.88 Å"}, {"atom": "O59", "spin": 0.25, "from_the_added_atom_angstrom": 1.8, "bonds": "Si at 1.61, Co at 1.78 Å"}], "other_minima": [{"uncorrected_energy_over_this_in_hse06_ev": 0.0, "unpaired_electrons": 4}], "unpaired_electrons_tried_in_either_method": [0, 2, 4], "starts": {"HSE06": 6, "r²SCAN": 20}, "largest_force_ev_per_angstrom": 0.024, "relaxed_positions_of_atoms_that_moved_over_0.15_angstrom": {"N18": [7.6, 11.39, 3.92], "O23": [10.99, 1.21, 7.65], "O29": [4.1, 3.53, 8.13], "O38": [1.55, 10.48, 7.58], "O59": [1.53, 3.3, 7.96], "Co110": [0.06, 2.53, 7.31]}}, {"charge": "0", "unpaired_electrons": 3, "carriers": "on or beside the defect", "lowest_of_the_charges_tried_at_fermi_levels": "above 0.35 eV and below 0.70 eV", "formation_energy_in_r2scan_ev": 6.03, "bonds_of_the_added_Co": "O at 1.78, O at 1.78, N at 1.88, N at 1.94 Å", "atoms_with_most_spin": [{"atom": "Co110", "spin": 2.96}, {"atom": "N12", "spin": -0.47, "from_the_added_atom_angstrom": 1.9, "bonds": "Si at 1.69, Si at 1.73, Co at 1.88 Å"}, {"atom": "O59", "spin": 0.25, "from_the_added_atom_angstrom": 1.8, "bonds": "Si at 1.61, Co at 1.78 Å"}, {"atom": "O23", "spin": 0.2, "from_the_added_atom_angstrom": 1.8, "bonds": "Si at 1.59, Co at 1.78 Å"}], "other_minima": [{"uncorrected_energy_over_this_in_hse06_ev": -0.23, "unpaired_electrons": 5, "carriers": "some trapped elsewhere in the film"}, {"uncorrected_energy_over_this_in_hse06_ev": 0.31, "unpaired_electrons": 1}], "unpaired_electrons_tried_in_either_method": [1, 3, 5], "starts": {"HSE06": 3, "r²SCAN": 21}, "largest_force_ev_per_angstrom": 0.03, "relaxed_positions_of_atoms_that_moved_over_0.15_angstrom": {"O23": [11.0, 1.21, 7.64], "O29": [4.1, 3.54, 8.13], "O59": [1.52, 3.29, 7.98], "Co110": [0.05, 2.54, 7.32]}}, {"charge": "−1", "unpaired_electrons": 4, "carriers": "on or beside the defect", "lowest_of_the_charges_tried_at_fermi_levels": "above 0.70 eV and below 2.98 eV", "formation_energy_in_r2scan_ev": 6.46, "correction_included_in_hse06_ev": 0.31, "bonds_of_the_added_Co": "O at 1.81, O at 1.81, N at 1.86, N at 1.98 Å", "atoms_with_most_spin": [{"atom": "Co110", "spin": 3.09}, {"atom": "N12", "spin": 0.22, "from_the_added_atom_angstrom": 1.9, "bonds": "Si at 1.63, Si at 1.67, Co at 1.86 Å"}, {"atom": "N4", "spin": 0.21, "from_the_added_atom_angstrom": 2.0, "bonds": "Si at 1.67, Si at 1.69, Co at 1.98 Å"}, {"atom": "O59", "spin": 0.2, "from_the_added_atom_angstrom": 1.8, "bonds": "Si at 1.59, Co at 1.81 Å"}], "other_minima": [{"uncorrected_energy_over_this_in_hse06_ev": 0.44, "unpaired_electrons": 2}], "unpaired_electrons_tried_in_either_method": [0, 2, 4], "starts": {"HSE06": 2, "r²SCAN": 16}, "largest_force_ev_per_angstrom": 0.034, "relaxed_positions_of_atoms_that_moved_over_0.15_angstrom": {"O23": [11.0, 1.22, 7.68], "O29": [4.17, 3.49, 8.1], "O59": [1.6, 3.3, 8.0], "Co110": [0.1, 2.55, 7.32]}}, {"charge": "−2", "unpaired_electrons": 3, "carriers": "on or beside the defect", "lowest_of_the_charges_tried_at_fermi_levels": "above 2.98 eV", "formation_energy_in_r2scan_ev": 9.1, "correction_included_in_hse06_ev": 1.28, "bonds_of_the_added_Co": "O at 1.89, O at 1.92, N at 1.92, N at 2.15 Å", "atoms_with_most_spin": [{"atom": "Co110", "spin": 2.67}], "unpaired_electrons_tried_in_either_method": [1, 3], "starts": {"HSE06": 1, "r²SCAN": 14}, "largest_force_ev_per_angstrom": 0.015, "relaxed_positions_of_atoms_that_moved_over_0.15_angstrom": {"N4": [0.37, 2.69, 5.25], "N9": [8.69, 5.95, 7.79], "O23": [11.0, 1.14, 7.87], "O28": [2.81, 10.89, 1.75], "O29": [4.23, 3.47, 8.07], "O35": [1.41, 10.28, 3.82], "O38": [1.59, 10.59, 7.24], "O39": [4.76, 1.35, 4.08], "O43": [2.03, 1.33, 3.55], "O46": [10.96, 9.93, 7.83], "O48": [3.83, 11.14, 6.03], "O53": [11.21, 11.19, 5.59], "O57": [6.38, 4.71, 7.78], "O58": [5.04, 0.18, 1.76], "O59": [1.63, 3.38, 8.11], "Si84": [4.33, 1.17, 5.59], "Si108": [11.63, 10.17, 4.44], "Co110": [0.09, 2.51, 7.37]}}], "notes_on_the_results": {"warnings": ["HSE06 often shares a hole between two O in silica, as at five of our six sites of Al there, where spin resonance finds it on one."]}}